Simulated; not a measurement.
{"formula": "CaCoF5", "space_group": "P2_1/c", "property": "Bader charges", "method": {"name": "r²SCAN+U (U = 2.3 eV on Co), with Bader's analysis of the density", "program": "our DFT code", "known_error": "In our tests on over 100 crystals, our DFT code's and VASP's mean charges of an element differed by 0.01 e in the median, and by about 0.3 e at most, in perchlorates, where our DFT code's match a calculation with all the electrons."}, "notes": ["Sites are numbered by element in the order of the structure's list, and are given only where an element's atoms differ by 0.05 e or more.", "A Bader charge is not an oxidation state: in a salt it's usually smaller, and in an alloy it also counts how the atoms share the space.", "Our own script averages the atoms' charges, and gives any maximum of the density on a bond between two like atoms of a non-metal or metalloid to those atoms.", "The remaining notes are on the crystal's structure and ground state.", "In our tests on five chlorides and bromides, the gap in r²SCAN with a U was up to 1.5 eV too narrow. We have tested no fluoride, whose gap may be several eV too narrow.", "r²SCAN+U can choose the wrong magnetic order, or give one to a crystal that really has none."], "values": {"mean_charges_e": {"Ca": 1.71, "Co": 2.02, "F": -0.75}, "charges_of_unlike_sites_e": {"F1": -0.78, "F2": -0.76, "F3": -0.73, "F4": -0.75, "F5": -0.72}, "mean_basin_volumes_Å3": {"Ca": 11.7, "Co": 7.2, "F": 15.6}}, "structure": {"cell": {"a": 5.488, "b": 9.962, "c": 7.569, "beta": 109.88}, "sites": [["Ca", "4e", 0.0322, 0.0212, 0.2576], ["Co", "4e", 0.3911, 0.2467, 0.5993], ["F", "4e", 0.1016, 0.1215, 0.555], ["F", "4e", 0.143, 0.114, 0.0034], ["F", "4e", 0.326, 0.64, 0.3606], ["F", "4e", 0.3474, 0.2001, 0.3376], ["F", "4e", 0.3876, 0.6049, 0.8086]], "relaxed_in": "r²SCAN+U (U = 2.3 eV on Co)", "starting_structure": "a calculated one from the Alexandria database"}, "ground_state": {"method": "r²SCAN+U", "program": "our DFT code", "energy_above_hull_meV_per_atom": 14, "magnetic_order": "antiferromagnetic"}, "notes_on_the_results": {"notes": ["The remaining notes are on the crystal's structure and ground state.", "The crystal lies 14 meV per atom above another structure of this formula, one from OQMD in space group C2/c."]}, "run_times": {"this_property": ["Our DFT code, r²SCAN+U single point with Bader charges (28 atoms, 108 k-points, spin-polarised): 1.8 min on 16 vCPUs (AMD EPYC)."]}}